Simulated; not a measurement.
{"formula": "K3Na2TlBr6", "space_group": "C2/m", "property": "band gap", "method": {"name": "HSE06, without phonons or spin–orbit coupling, but for the values that name the coupling", "program": "dft", "known_error": "In our tests on ten halides of Tl or Pb, HSE06 without spin–orbit coupling missed the measured gap by 0.3 eV on average, either way."}, "notes": ["The change that spin–orbit coupling makes to the gap is from HSE06 made self-consistent with it.", "In our tests on five halides of Tl or Pb, HSE06's gap with the coupling was 0.4 to 1.0 eV narrower than the measured one.", "Coordinates of k are in the reciprocal axes of the conventional cell."], "structure": {"cell": {"a": 19.481, "b": 4.481, "c": 9.043, "beta": 102.61}, "sites": [["K", "2a", 0, 0, 0], ["K", "4i", 0.3381, 0, 0.6651], ["Na", "4i", 0.3287, 0, 0.1581], ["Tl", "2c", 0, 0, 0.5], ["Br", "4i", 0.1705, 0, 0.6075], ["Br", "4i", 0.1717, 0, 0.0728], ["Br", "4i", 0.4888, 0, 0.2383]], "relaxed_in": "r²SCAN+rVV10", "starting_structure": "a calculated one from the Alexandria database"}, "values": {"band_gap_eV": 4.58, "gap_type": "indirect", "valence_top_at": "zone-boundary point k = (0, 0, 0.5)", "conduction_bottom_at": "zone-boundary point k = (1, 0, −0.5)", "least_direct_gap_eV": 4.61, "least_direct_gap_at": "zone-boundary point k = (1, 0, −0.5)", "band_gap_with_spin_orbit_eV": 4.32, "gap_type_with_spin_orbit": "indirect, but nearly direct", "least_direct_gap_with_spin_orbit_eV": 4.35}, "ground_state": {"method": "r²SCAN+rVV10", "program": "dft", "energy_above_hull_meV_per_atom": 26, "band_gap_eV": 4.07, "band_gap_with_spin_orbit_eV": 3.8, "magnetic_order": "none"}, "run_times": {"this_property": ["HSE06 single point with band energies, 2 runs (12 atoms): 8 s (10 k-points, bands at 1 k-point) and 17 s (15 k-points, bands at 6 k-points) on 16 vCPUs (Intel Xeon).", "HSE06+SOC single point with band energies (12 atoms, 10 k-points, bands at 1 k-point): 34 s on 16 vCPUs (Intel Xeon).", "Together these used 16 vCPU-minutes."]}}